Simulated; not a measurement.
{"material": "amorphous SiO₂/largely crystalline HfO₂ with an oxide layer of 50% Ac and 50% Zr", "family": "dipole layers between amorphous silica and largely crystalline hafnia", "design": {"dopant": "Zr", "codopant": "Ac", "share": 50}, "added_cations_1e14_per_cm2": {"Ac": 3.63, "Zr": 3.63}, "method": "Learned potentials made this structure. NEP89 quenched the two films, and PET-MAD relaxed them, and then, with every mass set to 25 u, melted the middle of the stack at 5000 K, held it at 3200 K for 4.5 ps, cooled it to 1400 K in 9 ps and then to 100 K, and relaxed it. r²SCAN at 500 eV (PAW, Γ point, dipole correction) then relaxed it for up to 12 steps, towards 0.12 eV/Å. Atoms tagged 0 stayed where the potentials put them, and those tagged 2 moved as one body. The undoped stacks' and crystalline oxides' values were calculated beforehand in the DFT code, with the same PAW files. A threshold shift is the vacuum step of a blank, which is the same stack with a layer of HfO₂, less this stack's.", "check_against_measurements": "This method missed its check: for six elements, differences between mean shifts were 0.32 V off, where 0.25 was allowed and predicting no change gives 0.44. That supports a large change's direction, and not its size. The other quantities are unchecked. No measured shift was compared for Ac. No measured shift was compared for Zr.", "limits": "There is no silicon channel, gate metal or fixed charge, and the layer was put at the interface by hand. The potentials have no explicit long-range electrostatics. PET-MAD's energies favour large dipoles more than r²SCAN's do, so it probably exaggerates differences between layers. The slab's free faces can set its gap. The melt's height is fixed by an assumed volume for each oxide, which the added thickness mostly repeats.", "note": "This is one small glass. Its step scatters from glass to glass by 0.6 to 1.2 V, depending on the layer, so only the mean of many is a prediction. A state's shares are as the DFT code divides it among the atoms, and another division would give other shares.", "zero_of_the_shifts": "The blank only adds HfO₂ to HfO₂, which should shift nothing, yet its vacuum step lies 0.26 ± 0.05 V from that of the stack with no layer, for an unknown cause. So the zero of these shifts is unsure by about that much, and those from the blank were mostly more negative than the measured ones.", "threshold_shift_of_all_cells_V": {"mean": -0.488, "standard_error": 0.071, "cells": 126, "mean_from_the_stack_with_no_layer": -0.225}, "r2SCAN": {"vacuum_step_hafnia_less_silica_eV": -0.815, "slab_gap_eV": 4.175, "highest_filled_state_shares": {"O": 0.96, "Si": 0.0, "Hf": 0.04, "Zr": 0.0, "Ac": 0.0}, "lowest_empty_state_shares": {"O": 0.41, "Si": 0.01, "Hf": 0.15, "Zr": 0.4, "Ac": 0.03}, "threshold_shift_V": -1.184, "largest_force_left_eV_per_angstrom": 0.114, "dopants": {"Ac": {"effective_coordination_number": 6.29, "oxygen_bond_angstrom": 2.612, "share_of_its_oxygens_on_Si": 0.04, "share_of_its_oxygens_on_Hf": 0.92}, "Zr": {"effective_coordination_number": 4.61, "oxygen_bond_angstrom": 2.034, "share_of_its_oxygens_on_Si": 0.18, "share_of_its_oxygens_on_Hf": 0.71}}, "Si_O_Si_bridges": 45, "oxygens_on_one_Si": 6, "O_O_bonds": 0}, "HSE06_on_that_structure": {"vacuum_step_hafnia_less_silica_eV": -0.883, "slab_gap_eV": 5.251}, "structure_from_the_learned_potentials": {"cell_angstrom": [10.5, 10.5, 29.0], "elements": "O O O O Si O O Si O O O Si O O Si O O Si O O O O O O O O O O Si O Si O Si O O Si O Si O O O O Si O Si O O Si O O Si Si Si O O Si O O O O O Si Si O Si Si O Si Si Si O O O O O O O O O O O Hf Hf O Hf Hf O O O O O O O O O O O O O Hf O Hf O Hf O O O Hf O O O O Hf O O O O O Hf O Hf O Hf Hf Hf Hf Hf Hf Hf Hf O O O Hf Hf O O Hf O O O Hf O Hf O O O O O O O Zr Zr Ac O Ac O O O O Ac O Zr Zr Ac O", "tags": "1011110101001111001100110100100110001000100101010101011100000001010010011121111122212121112221212222221212111222111122121121111121221222222211121111111111111111111111", "positions_angstrom": [[0.958, 1.79, 9.763], [8.316, 8.392, 5.216], [5.132, 3.849, 11.53], [1.954, 7.706, 13.626], [1.403, 4.185, 12.059], [9.615, 1.63, 18.127], [6.318, 6.711, 5.037], [3.922, 2.707, 11.211], [1.421, 1.264, 5.291], [6.444, 0.435, 10.139], [6.534, 1.057, 5.716], [5.37, 5.598, 5.729], [4.073, 9.667, 9.984], [4.147, 5.313, 9.547], [8.82, 8.524, 12.498], [0.083, 3.265, 11.715], [9.181, 1.003, 5.357], [1.27, 0.757, 8.588], [5.964, 8.108, 14.774], [8.16, 9.939, 12.046], [0.269, 9.429, 5.492], [5.67, 9.144, 5.524], [8.308, 9.165, 9.693], [3.194, 7.567, 8.628], [2.613, 5.385, 7.332], [6.492, 5.847, 10.363], [7.86, 4.992, 7.893], [8.038, 2.604, 7.074], [5.043, 5.408, 10.892], [3.978, 0.631, 5.492], [2.709, 4.539, 5.948], [9.06, 5.878, 10.105], [2.755, 8.749, 9.658], [3.137, 3.019, 6.245], [5.168, 0.045, 7.789], [8.206, 8.943, 8.116], [1.532, 9.749, 9.224], [0.126, 0.5, 5.874], [1.202, 4.577, 5.355], [2.591, 0.856, 7.661], [2.592, 3.663, 11.067], [9.595, 8.329, 7.537], [6.825, 8.054, 5.798], [4.571, 6.359, 12.115], [2.78, 1.459, 6.16], [4.281, 1.807, 9.889], [8.992, 4.563, 5.554], [7.857, 5.892, 11.235], [10.44, 6.802, 5.563], [3.827, 1.882, 12.571], [10.389, 5.257, 6.036], [1.27, 7.417, 12.139], [3.793, 6.082, 8.172], [10.367, 8.222, 12.057], [9.459, 3.484, 9.359], [7.953, 0.018, 10.557], [3.939, 5.173, 5.06], [8.042, 10.459, 7.55], [7.034, 8.044, 7.427], [0.086, 0.824, 7.487], [4.993, 6.322, 7.129], [9.786, 8.22, 5.922], [7.77, 4.099, 6.544], [8.989, 1.267, 10.518], [9.235, 4.966, 8.763], [4.982, 0.381, 9.396], [6.305, 4.276, 5.885], [5.329, 0.082, 6.166], [10.096, 2.445, 10.376], [7.97, 1.132, 6.439], [10.423, 5.112, 7.671], [2.296, 8.022, 11.049], [6.982, 8.708, 19.395], [4.457, 3.662, 20.266], [5.754, 6.95, 23.909], [9.588, 4.321, 17.316], [0.943, 6.456, 18.301], [5.137, 8.529, 17.447], [7.608, 2.406, 14.251], [7.772, 7.192, 16.859], [8.516, 1.699, 22.146], [1.796, 8.696, 23.535], [4.382, 10.447, 22.436], [1.828, 2.86, 19.219], [9.63, 3.449, 22.436], [6.184, 5.242, 19.886], [5.794, 5.193, 21.953], [9.676, 10.467, 20.284], [3.236, 4.119, 17.289], [3.868, 9.508, 14.095], [8.195, 6.945, 23.961], [2.944, 10.446, 23.96], [3.267, 5.197, 22.148], [4.598, 1.898, 17.85], [0.503, 6.948, 23.907], [9.751, 3.227, 20.258], [5.754, 3.446, 23.911], [0.546, 8.695, 21.95], [2.944, 3.446, 23.963], [1.795, 5.196, 23.535], [8.195, 10.446, 23.959], [7.048, 8.695, 23.536], [2.925, 8.242, 19.26], [1.796, 1.694, 23.535], [8.073, 5.501, 19.212], [0.544, 5.197, 21.949], [7.16, 1.084, 19.107], [1.421, 8.776, 18.193], [1.413, 0.804, 13.75], [3.267, 1.698, 22.147], [8.518, 8.696, 22.146], [8.515, 5.197, 22.145], [8.41, 3.243, 18.665], [8.731, 8.648, 14.072], [7.914, 10.169, 16.705], [4.74, 6.732, 20.299], [8.195, 3.448, 23.963], [5.794, 1.688, 21.953], [2.724, 2.156, 14.268], [0.544, 1.688, 21.951], [2.543, 2.061, 17.507], [2.121, 8.41, 16.423], [7.047, 1.695, 23.537], [4.953, 8.64, 19.533], [5.494, 1.826, 19.8], [5.271, 3.709, 16.736], [1.927, 9.677, 14.824], [5.866, 6.886, 16.404], [4.381, 3.448, 22.439], [0.352, 1.571, 19.794], [2.944, 6.946, 23.961], [5.795, 8.694, 21.953], [1.582, 0.364, 18.438], [9.632, 10.447, 22.434], [7.047, 5.196, 23.537], [3.267, 8.696, 22.146], [0.504, 3.448, 23.905], [4.382, 6.948, 22.436], [5.754, 10.448, 23.909], [0.503, 10.447, 23.907], [0.08, 10.05, 15.719], [8.307, 9.977, 18.817], [4.718, 2.796, 14.979], [9.632, 6.947, 22.434], [3.038, 0.69, 15.874], [7.059, 2.968, 17.144], [9.8, 8.57, 18.125], [5.51, 5.444, 17.932], [6.885, 3.391, 20.012], [6.232, 4.98, 15.292], [1.869, 3.952, 13.608], [9.419, 6.236, 17.823], [9.132, 8.624, 15.948], [1.735, 5.645, 15.765], [3.976, 6.473, 15.309], [5.478, 10.41, 15.883], [4.602, 0.018, 20.236], [10.173, 6.833, 15.934], [1.105, 5.795, 11.944], [1.414, 2.734, 15.945], [2.481, 5.158, 19.626], [7.688, 4.755, 12.389], [6.462, 3.768, 13.688], [4.314, 7.601, 13.727], [9.542, 1.798, 15.68], [7.911, 7.312, 11.982]]}, "structure_after_r2SCAN": {"cell_angstrom": [10.5, 10.5, 29.0], "elements": "O O O O Si O O Si O O O Si O O Si O O Si O O O O O O O O O O Si O Si O Si O O Si O Si O O O O Si O Si O O Si O O Si Si Si O O Si O O O O O Si Si O Si Si O Si Si Si O O O O O O O O O O O Hf Hf O Hf Hf O O O O O O O O O O O O O Hf O Hf O Hf O O O Hf O O O O Hf O O O O O Hf O Hf O Hf Hf Hf Hf Hf Hf Hf Hf O O O Hf Hf O O Hf O O O Hf O Hf O O O O O O O Zr Zr Ac O Ac O O O O Ac O Zr Zr Ac O", "tags": "1011110101001111001100110100100110001000100101010101011100000001010010011121111122212121112221212222221212111222111122121121111121221222222211121111111111111111111111", "positions_angstrom": [[0.919, 1.766, 9.757], [8.316, 8.392, 5.216], [5.153, 3.698, 11.427], [2.0, 7.544, 13.542], [1.451, 4.059, 12.005], [9.817, 1.202, 17.977], [6.318, 6.711, 5.037], [3.912, 2.607, 11.107], [1.421, 1.264, 5.291], [6.421, 0.364, 10.184], [6.534, 1.057, 5.716], [5.37, 5.598, 5.729], [4.064, 9.621, 9.976], [4.167, 5.233, 9.478], [8.81, 8.384, 12.448], [0.085, 3.196, 11.7], [9.181, 1.003, 5.357], [1.27, 0.757, 8.588], [6.087, 7.766, 14.672], [8.197, 9.844, 12.043], [0.269, 9.429, 5.492], [5.67, 9.144, 5.524], [8.309, 9.146, 9.686], [3.204, 7.56, 8.602], [2.613, 5.385, 7.332], [6.534, 5.685, 10.28], [7.86, 4.992, 7.893], [8.038, 2.604, 7.074], [5.085, 5.257, 10.807], [3.978, 0.631, 5.492], [2.709, 4.539, 5.948], [9.093, 5.879, 10.089], [2.738, 8.721, 9.645], [3.137, 3.019, 6.245], [5.168, 0.045, 7.789], [8.206, 8.943, 8.116], [1.536, 9.743, 9.206], [0.126, 0.5, 5.874], [1.202, 4.577, 5.355], [2.591, 0.856, 7.661], [2.6, 3.573, 10.953], [9.595, 8.329, 7.537], [6.825, 8.054, 5.798], [4.591, 6.196, 12.005], [2.78, 1.459, 6.16], [4.282, 1.763, 9.762], [8.992, 4.563, 5.554], [7.865, 5.796, 11.195], [10.44, 6.802, 5.563], [3.795, 1.69, 12.392], [10.389, 5.257, 6.036], [1.279, 7.284, 12.087], [3.793, 6.082, 8.172], [10.345, 8.038, 12.0], [9.437, 3.473, 9.352], [7.945, -0.03, 10.584], [3.939, 5.173, 5.06], [8.042, 10.459, 7.55], [7.034, 8.044, 7.427], [0.086, 0.824, 7.487], [4.993, 6.322, 7.129], [9.786, 8.22, 5.922], [7.77, 4.099, 6.544], [8.939, 1.25, 10.524], [9.235, 4.966, 8.763], [4.983, 0.323, 9.394], [6.305, 4.276, 5.885], [5.329, 0.082, 6.166], [10.055, 2.417, 10.367], [7.97, 1.132, 6.439], [10.423, 5.112, 7.671], [2.25, 7.939, 10.976], [7.152, 8.307, 19.26], [4.665, 3.21, 20.124], [5.98, 6.49, 23.756], [9.72, 3.881, 17.115], [1.082, 6.021, 18.122], [5.288, 8.142, 17.337], [7.727, 2.117, 14.022], [7.918, 6.78, 16.712], [8.743, 1.239, 21.993], [2.023, 8.236, 23.382], [4.609, 9.987, 22.283], [2.012, 2.454, 19.108], [9.857, 2.989, 22.282], [6.392, 4.806, 19.74], [6.021, 4.733, 21.8], [9.904, 10.011, 20.139], [3.458, 3.711, 17.18], [4.007, 9.251, 13.991], [8.422, 6.485, 23.808], [3.17, 9.986, 23.806], [3.494, 4.737, 21.994], [4.797, 1.478, 17.711], [0.73, 6.488, 23.754], [9.916, 2.761, 20.118], [5.98, 2.986, 23.757], [0.772, 8.235, 21.797], [3.171, 2.986, 23.81], [2.022, 4.736, 23.382], [8.422, 9.986, 23.806], [7.275, 8.235, 23.383], [3.081, 7.746, 19.128], [2.023, 1.234, 23.382], [8.272, 5.077, 19.075], [0.771, 4.737, 21.796], [7.387, 0.69, 18.999], [1.583, 8.373, 18.092], [1.483, 0.547, 13.702], [3.494, 1.238, 21.993], [8.745, 8.236, 21.993], [8.742, 4.737, 21.992], [8.601, 2.794, 18.521], [8.723, 8.447, 14.018], [8.06, 9.75, 16.624], [4.958, 6.297, 20.158], [8.421, 2.988, 23.81], [6.021, 1.228, 21.8], [2.828, 1.882, 14.176], [0.77, 1.228, 21.798], [2.736, 1.709, 17.394], [2.289, 8.099, 16.323], [7.273, 1.235, 23.384], [5.122, 8.204, 19.388], [5.689, 1.389, 19.653], [5.476, 3.324, 16.601], [2.058, 9.4, 14.76], [6.003, 6.523, 16.279], [4.608, 2.988, 22.286], [0.555, 1.136, 19.636], [3.171, 6.486, 23.807], [6.022, 8.234, 21.8], [1.795, -0.055, 18.308], [9.859, 9.987, 22.281], [7.274, 4.736, 23.384], [3.494, 8.236, 21.993], [0.73, 2.988, 23.752], [4.609, 6.488, 22.283], [5.981, 9.988, 23.756], [0.73, 9.987, 23.754], [0.216, 9.678, 15.624], [8.493, 9.559, 18.691], [4.865, 2.478, 14.805], [9.859, 6.487, 22.281], [3.186, 0.405, 15.742], [7.244, 2.521, 16.975], [9.957, 8.137, 17.989], [5.703, 5.04, 17.8], [7.07, 2.962, 19.85], [6.386, 4.629, 15.184], [1.967, 3.721, 13.509], [9.561, 5.796, 17.634], [9.292, 8.234, 15.849], [1.878, 5.252, 15.686], [4.108, 6.138, 15.2], [5.672, 10.112, 15.76], [4.792, -0.423, 20.085], [10.297, 6.441, 15.75], [1.154, 5.661, 11.885], [1.588, 2.45, 15.84], [2.71, 4.8, 19.489], [7.753, 4.622, 12.302], [6.558, 3.482, 13.551], [4.414, 7.343, 13.671], [9.715, 1.464, 15.51], [7.833, 7.236, 11.903]]}, "run_times": ["melt and quench of 2 cells with the learned potential PET-MAD, 64 runs (166 atoms): 3,029 to 5,940 s each on 4 vCPUs (AMD EPYC, Intel Xeon).", "r²SCAN relaxation, 128 runs (166 atoms): 300 to 3,095 s each on 16 vCPUs (AMD EPYC, Intel Xeon).", "HSE06 single point, 4 runs (166 atoms): 790 to 1,558 s each on 16 vCPUs (AMD EPYC, Intel Xeon)."]}